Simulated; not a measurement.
{"formula": "FeSn4", "space_group": "I4/mmm", "property": "Mössbauer parameters", "of": {"nucleus": "119Sn"}, "method": {"name": "r²SCAN", "program": "dft", "known_error": "In our tests its isomer shifts missed 27 measured ones by 0.12 mm/s on average, and its splittings were typically a quarter off, and too large for tin(II)."}, "notes": ["The parameters are for atoms at rest. Velocities are for the γ ray of 23.87 keV. The splitting has the sign of eQVzz, for the excited level's tabulated quadrupole moment Q of −132 mb (Stone, IAEA, INDC(NDS)-0833, 2021).", "The hyperfine field rests on the calculated magnetic order, leaves out its orbital and dipolar parts, and isn't given as a value. At Sb in Pd₂MnSb it was 15% too large (Phys. Rev. C 13, OSTI 7362589).", "The isomer shift is against CaSnO₃ or SnO₂, from the density at the nucleus by a straight line that is fitted to the measured shifts of 27 sites. How well it ranks similar crystals hasn't been tested.", "Spin–orbit coupling is left out, which can move the gradients at and beside Sn. In our tests it moved some heavy elements' by next to nothing, and Bi's in Bi₂Se₃ by over half.", "The gradients are those of the magnetic state, whose order, uneven filling of the orbitals or slight distortion can give a site a gradient or an asymmetry that the structure's symmetry forbids.", "The remaining notes are on the crystal's structure and ground state.", "r²SCAN puts the magnetic metals Cr, Fe and Co too low in energy beside many of their compounds, so one that has been made can seem unstable, most of all where that element is among its competing phases. r²SCAN puts grey tin, the reference for Sn, about 0.1 eV per atom too far below white tin, the metal (against the real difference in Mehl et al., arXiv:2010.07168). So a metal's formation energy can be about 0.1 eV too high for each Sn atom, as our fit to measured intermetallics also finds, with a wide scatter. That changes its energy above the hull only where elemental Sn is a competing phase.", "r²SCAN can give a metal moments that are too large, or that the real one lacks, and can choose the wrong order."], "caution": "The crystal's structure or ground state is in some doubt; see the notes after the results.", "values": {"sites": {"Sn": {"isomer_shift_mm_per_s": 2.18, "quadrupole_splitting_mm_per_s": -1.02, "Vzz_1e21_V_per_m2": 12.0, "asymmetry": 0.38, "Vzz_axis": "at right angles to c", "contact_hyperfine_field_T": null}}}, "structure": {"cell": {"a": 4.421, "c": 12.288}, "sites": [["Fe", "2a", 0, 0, 0], ["Sn", "8g", 0, 0.5, 0.1299]], "relaxed_in": "r²SCAN", "starting_structure": "a calculated one from the Alexandria database"}, "ground_state": {"method": "r²SCAN", "program": "dft", "energy_above_hull_meV_per_atom": 153, "magnetic_order": "ferromagnetic", "kind_of_order_is_decided_in_this_method": false}, "notes_on_the_results": {"notes": ["At Sn the calculation gives a contact hyperfine field of +22.5 T, counted as positive along the crystal's net spin moment.", "By Löwdin's projections, Sn's valence shell holds 1.48 s and 2.61 p electrons, of which the p orbital along the axis of Vzz holds 0.80 electrons, and the two across it 0.90 each on average. These counts move charge from anions to cations, so they compare only between sites with like neighbours, and to about 0.03 electron. In our tests an imbalance of under 0.2 electron followed the gradient poorly. In a few test crystals an s electron was worth about +3.6 mm/s of shift, and a p electron −0.4.", "The remaining notes are on the crystal's structure and ground state.", "The crystal's relaxation began in space group Ccce with 10 atoms in the primitive cell, and ended within 0.03 Å of the higher symmetry of space group I4/mmm.", "The magnetic order is undecided, since the lowest states are too close to rank with confidence."]}, "run_times": {"this_property": ["r²SCAN single point with electric field gradients, 2 runs (10 atoms, spin-polarised): 71 s (800 k-points) and 1.9 min (1,920 k-points) on 16 vCPUs (AMD EPYC).", "r²SCAN single point (10 atoms, 360 k-points, spin-polarised): 46 s on 16 vCPUs (AMD EPYC).", "Together these used 62 vCPU-minutes."]}}